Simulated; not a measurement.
{"formula": "CsMn2P2", "space_group": "I4/mmm", "property": "Raman spectrum", "method": {"name": "harmonic modes at Γ, from force constants by displacements in r²SCAN", "program": "The DFT code, with our own scripts for the modes and their symmetries", "known_error": "In our tests on 8 metals, half of 23 measured Raman lines were met within 2.1%, but three were 13 to 15% off."}, "notes": ["Only a few kinds of bond are examined in naming a mode's motion, so it may also stretch others.", "The lines' areas aren't calculated.", "Scattering by magnons is left out.", "The k-points can move a metal's low modes far: in our tests a denser mesh raised one by half in one metal, and made a large imaginary one real in another.", "Wavevectors q are in the reciprocal axes of the conventional cell.", "The remaining notes are on the crystal's structure and ground state.", "r²SCAN can give a metal moments that are too large, or that the real one lacks, and can choose the wrong order.", "r²SCAN's large moments on Mn made several metals' volumes over 5% too large in our tests."], "caution": "Some of these results are doubtful; see the notes after them.", "values": {"lines_allowed_by_symmetry": 4, "strongest_line_cm-1": null, "strongest_line_percent_of_area": null, "strongest_line_efficiency_1e-9_per_cm_per_sr": null, "total_efficiency_1e-9_per_cm_per_sr": null, "lines": [{"frequency_cm-1": 152, "symmetry": "Eg", "kinetic_energy_and_motion": "Mn 65%, P 35%"}, {"frequency_cm-1": 164, "symmetry": "B1g", "kinetic_energy_and_motion": "Mn 100%"}, {"frequency_cm-1": 237, "symmetry": "A1g", "kinetic_energy_and_motion": "P 100%"}, {"frequency_cm-1": 325, "symmetry": "Eg", "kinetic_energy_and_motion": "P 65%, Mn 35%; stretches Mn–P"}], "optical_modes_by_where_symmetry_allows_them": {"Raman": "A1g + B1g + 2Eg", "infrared": "2A2u + 2Eu"}}, "structure": {"cell": {"a": 4.178, "c": 13.954}, "sites": [["Cs", "2a", 0, 0, 0], ["Mn", "4d", 0, 0.5, 0.25], ["P", "4e", 0, 0, 0.3319]], "relaxed_in": "r²SCAN", "starting_structure": "a measured one from the Crystallography Open Database"}, "ground_state": {"method": "r²SCAN", "program": "dft", "energy_above_hull_meV_per_atom": 0, "magnetic_order": "antiferromagnetic"}, "notes_on_the_results": {"notes": ["In r²SCAN the crystal has no gap, so any laser would be in resonance.", "Its harmonic spectrum, by frozen waves, has a mode of 26i cm⁻¹ at q = (1/2, 0, 0), so the crystal may distort at 0 K, and all of this is for the undistorted structure. r²SCAN can invent an imaginary mode in a magnetic metal: in our test it gave a stable ferromagnet (hcp Co) a large one, in two programs."]}, "run_times": {"this_property": ["r²SCAN finite-difference Γ-point phonons with their ground state (10 atoms, 392 k-points, spin-polarised): 11 min on 16 vCPUs (Intel Xeon)."]}}